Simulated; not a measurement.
{"formula": "Cu2HgSiS4", "space_group": "Pmn2_1", "property": "point defect", "of": {"defect": "Hg on Cu's site"}, "method": {"name": "HSE06 supercell at one k-point, with the atoms held where r²SCAN left them after a search in PBEsol, and corrected for its size", "program": "VASP 6.6.1, with our DFT code for the band gap and the permittivities, and pydefect 0.10.1 for the correction", "known_error": "This sort of defect wasn't checked systematically, but donors' levels deeper than 0.1 eV were 0.3 eV from measured ones on average, and anion vacancies' 0.5 eV."}, "notes": ["Charges from +1 to −1 were calculated, in a supercell of 64 atoms whose images lie 11.8 Å apart. There, at one mean-value k-point, away from Γ, VASP relaxed ten defect structures with PBEsol, and then, with r²SCAN, the best at each charge that the defect held. A relaxation stops, often at its first step in the second functional, once it is predicted to gain under 4 meV more in the first or 8 meV in the second, and that gain is counted. One that runs out of steps may have up to 50 meV left. The size correction (after Kumagai and Oba) uses a static permittivity of 10.2 to 15.0 by axis.", "VASP then ran HSE06 on three of the defect's structures and on the perfect cell, with the atoms held. Those are the states that were stable in r²SCAN or might become so, and the hybrid hasn't tested any other charge. The valence-band top is the perfect cell's highest level, moved by r²SCAN's step from its k-point to the true top, and the gap of 1.6 eV is HSE06's by our DFT code. These values leave out spin–orbit coupling, which hardly changes the ground state's gap.", "A DX centre isn't ruled out, since the search has missed that deep state of charge −1 in other such donors. Only the nearest neighbours are listed, so longer bonds may be left out.", "A shallow level's depth isn't the hybrid's own, since the model takes its mass and permittivity from the study in r²SCAN.", "The remaining notes are on the crystal's structure and ground state.", "r²SCAN puts Cu's and Ag's filled d levels too high, so such a compound's gap is typically 0.6 to 1.1 eV too narrow, and can close."], "structure": {"cell": {"a": 7.609, "b": 6.447, "c": 6.266}, "sites": [["Cu", "4b", 0.2489, 0.1734, 0], ["Hg", "2a", 0, 0.3478, 0.4948], ["Si", "2a", 0, 0.6813, 0.0055], ["S", "2a", 0, 0.3576, 0.0893], ["S", "2a", 0, 0.7116, 0.6647], ["S", "4b", 0.2228, 0.8407, 0.1362]], "relaxed_in": "r²SCAN", "starting_structure": "a calculated one from the Materials Project"}, "values": {"host_band_gap_eV": 1.64, "stable_charges": [1, 0], "further_charges_may_be_stable": true, "transition_levels": [{"charges": "+1/0", "above_valence_band_eV": 1.62, "below_conduction_band_eV": 0.02, "kind": "shallow donor"}]}, "ground_state": {"method": "r²SCAN", "program": "our DFT code", "energy_above_hull_meV_per_atom": 0, "magnetic_order": "none"}, "notes_on_the_results": {"notes": ["As the Fermi level rises through the gap, the defect's charge goes from +1 to 0. (+1/0) is shallow: no deeper state of its electron was found, and a hydrogen-like model with a calculated band mass of 0.22 free-electron masses binds it by roughly 0.02 eV. No negative state was found to be stable in the gap (though the crossing (+1/−1) lies only 0.03 eV inside the conduction band).", "Counting from the valence-band top, the study from r²SCAN's energies, in the same gap, has (+1/−1) at 1.59 eV.", "At a charge of +1, it has 4 S at 2.51 to 2.56 Å, where Cu had 4 S at 2.30 Å."]}, "run_times": {"this_property": ["Our DFT code, r²SCAN single point (16 atoms, 36 k-points): 13 s on 4 vCPUs (AMD EPYC).", "Our DFT code, HSE06 single point with band energies (16 atoms, 54 k-points, bands at 2 k-points): 2.4 min on 16 vCPUs (AMD EPYC).", "Our DFT code, r²SCAN single point with band energies (16 atoms, 64 k-points, bands at 4 k-points): 13 s on 4 vCPUs (AMD EPYC).", "Our DFT code, r²SCAN DFPT Γ-point phonons, permittivity and Born charges with their ground state (16 atoms, 120 k-points, 504-point k-mesh for the density and further k-points of its own for the field's response): 3.1 min on 16 vCPUs (AMD EPYC).", "pydefect, finite-size charge corrections, 14 runs: 2 to 3 s each on 4 vCPUs, summing to 31 s.", "Its runs, timed or not, include those on the perfect crystal, and the semilocal search for the defect's structures."]}}